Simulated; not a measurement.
{"formula": "CaHgPb", "space_group": "P6_3/mmc", "property": "optical response and colour of a metal", "method": {"name": "r²SCAN", "program": "dft", "known_error": "In our tests on 21 metals, its reflectance near 633 nm missed the measured one by 4 percentage points in the median, but by 19 to 28 in copper, TiN and AuAl₂, and in an earlier test by 38 in VN."}, "notes": ["The spectrum is that of independent particles, without local fields or spin–orbit coupling. The free electrons' damping isn't calculated, but taken as 0.1 eV. The transitions between bands are smeared by 0.1 eV, and their lifetimes, which would smooth peaks and dips, are left out.", "A reflectance is a flat surface's at normal incidence, and the colour is that of its mirror reflection in daylight. They and ε are means over polarisations. The film is free-standing and has that mean ε, and the sunlight is AM1.5G. The sphere is far smaller than the wavelength, and a value for a range is a mean over photon energy.", "The lowest plasmon is taken as the first energy at which ε₁ rises through zero with an ε₂ under 2, or under 5 if that zero is sharp. The strongest peak of energy loss can lie far higher. Over 8 eV ε₁ often grazes zero, so the plasmon can be many eV wide, and another zero could have counted. Its energy hasn't been tested against measurement.", "The remaining notes are on the crystal's structure and ground state.", "A real form can lie above another if it is made at high pressure or temperature. DFT can also misrank two forms, as r²SCAN puts rutile above anatase, and hcp Co above bcc."], "caution": "The crystal's structure or ground state is in some doubt; see the notes after the results.", "structure": {"cell": {"a": 4.974, "c": 7.978}, "sites": [["Ca", "2a", 0, 0, 0], ["Hg", "2c", "1/3", "2/3", 0.25], ["Pb", "2d", "1/3", "2/3", 0.75]], "relaxed_in": "r²SCAN", "starting_structure": "a calculated one from the Materials Project"}, "values": {"unscreened_plasma_energy_of_free_electrons_eV": 4.01, "least_unscreened_plasma_energy_over_polarisations_eV": 3.3, "polarisation_of_plasmon_and_onset": "across c", "lowest_plasmon_eV": 10.5, "interband_onset_eV": null, "reflectance_percent": {"450 nm": 63, "550 nm": 67, "633 nm": 70, "650 nm": 69}, "permittivity_at_633_nm": {"ε1": -9.2, "ε2": 28}, "interband_ε2": {"0.5 eV": 7.8, "0.75 eV": 15, "1 eV": 56, "1.25 eV": 44, "1.5 eV": 36, "2 eV": 26, "3 eV": 11, "5 eV": 4.3}, "plasmonic_quality_−ε1/ε2_at_633_nm": 0.33, "colour_CIELAB": {"L*": 86, "a*": 1, "b*": 4, "C*": 4}, "sunlight_absorbed_by_an_opaque_piece_percent": 35, "daylight_through_a_10_nm_film_percent": 21, "width_of_hyperbolic_range_eV": 0.01, "absorption_of_a_small_sphere_in_water_um2_per_um3": {"400 to 700 nm": 21, "700 to 1350 nm": 3.2}, "mean_interband_ε2_from_800_to_2500_nm": 33}, "ground_state": {"method": "r²SCAN", "program": "dft", "energy_above_hull_meV_per_atom": 96, "magnetic_order": "none"}, "notes_on_the_results": {"notes": ["The free electrons' plasma energy is 4.01 eV (4.3 across c and 3.3 along c). The plasmon is given for light polarised across c, where the crystal conducts best. That polarisation's ε₁ first rises through zero at 0.70 eV, but with an ε₂ of 22 that is too damped to count as a plasmon. The lowest zero that is sharp, or has little loss, is the plasmon at 10.50 eV.", "Up to 8 eV, the mean ε₂ of the transitions between bands has a local peak of 62 at 1.1 eV. For light polarised across c, the ε₂ of the transitions between bands is already over 1 at 0.3 eV, the lowest energy that is looked at, so no onset is given. A clear window, in which it stays under 1 just above the plasmon, is looked for only where the plasmon lies under 5 eV.", "At 633 nm, by axis, ε is −5.9 + 37i across c and −16 + 11i along c. Depending on the polarisation, it reflects 66% across c and 78% along c, a contrast of 12 points.", "The absorption of a small sphere of it in water has no strong, clear peak between 0.5 and 5 eV, but rises to 93 μm² per μm³ by 5 eV. The sphere's plasmon needs ε₁ near −3.5 and a small ε₂.", "From 4.24 eV to 5.31 eV, ε₁ is negative for one polarisation and positive for another, and that is the widest of several such stretches. But to count as hyperbolic it has to be larger in size than ε₂ in both, and no such range is 0.05 eV wide. Within that stretch it comes nearest at 5.04 eV, where ε is −4.5 + 4.4i across c and 1.7 + 4.4i along c.", "The remaining notes are on the crystal's structure and ground state.", "The crystal lies 96 meV per atom above another structure of this formula, one built by analogy with a form of CaHgSn, in space group P6_3mc."]}, "run_times": {"this_property": ["r²SCAN single point with independent-particle optics (6 atoms, 486 k-points, 57 empty bands): 27 min on 4 vCPUs (AMD EPYC)."]}}